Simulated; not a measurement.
{"fragment": "CH3C(C)O", "formula": "C3H3O", "face": "Ru(10-15)", "about": "Part of a network of reactions for the thermal atomic layer deposition of Ru on itself. The slab was cut from the crystal at rev-vdW-DF2's lattice (a = 2.711, c = 4.276 Å), and is 7.2 Å thick, with its lowest 50% of atoms held. It has narrow (0001) terraces, between steps of both close-packed sorts. In rev-vdW-DF2's tests of this slab with Cl, CO and an adatom, a finer k-mesh than the energies' moved an energy of adsorption by up to 0.01 eV (0.6%), a wider cell (where the site was the same) by 0.01 eV (0.6%), and more held layers by 0.13 eV (7.0%), where the percentages are of those energies' mean size.", "method": "Plane-wave PAW DFT. rev-vdW-DF2 made the structures and vibrations, from starts that learned potentials proposed, and r²SCAN+rVV10, optB88-vdW and RPBE are single points on those structures. optB88-vdW is close kin to rev-vdW-DF2, so their agreement shows little, and RPBE has no dispersion, so it binds large fragments too weakly. A star marks what is adsorbed. Each fragment is alone in its cell on a clean face, where a film that grows is crowded and rough. Energies are electronic, with no zero-point energy unless they say so. The slab is Ru80, with its lowest 40 atoms held, in a cell of 1.35 nm² by 22.5 Å, with a dipole correction. Its k-mesh is 2×2 shifted for structures and 3×3 for energies, which are extrapolated from a Gaussian smearing of 0.2 eV. Each energy had a search for lower electronic states. rev-vdW-DF2's also tested for a magnet, and the other methods have spin only where it found one. Free molecules and solids were relaxed in rev-vdW-DF2 too, in cells and meshes of their own, and each method has one cutoff for them and the slab. Atoms count as bonded within 1.22 times the sum of their covalent radii plus 0.1 Å, and hollows of different stacking aren't told apart. Wavenumbers are with the slab held still, so by the reduced mass the stretch of a bond to one of its atoms is too low, by up to about half where that atom is much the lighter.", "search": "The learned potential PET-MAD relaxed 112 starts, which were made by docking it at random sites. It then tried 64 changes to the lowest. Another learned potential relaxed 144 more starts. DFT relaxed 4 of the proposed structures.", "known_errors": ["Against 9 binding energies of H, O and small molecules on Ru, Rh and Ir, derived from measurements, the mean absolute error was 0.33 eV (29% of the mean size) in rev-vdW-DF2, 0.49 (43%) in r²SCAN+rVV10, 0.33 (29%) in optB88-vdW and 0.29 (25%) in RPBE. In rev-vdW-DF2, all of them were too strong. RPBE's error is mostly that of NH₃ and two alkanes, which it binds too weakly or not at all. In rev-vdW-DF2, 7 differences between them of over 0.2 eV (0.61 on average) were 25% off, and 100% had the right sign. So rev-vdW-DF2 missed our pass mark (0.2 eV and 25%, with differences under 50% off and 85% right in sign). Trends between faces are barely tested. No measured case had a halogen, a precursor or a large ligand, or was on Mo or a compound.", "A random 75 early fragments were searched again, about three times as hard and from another seed. In rev-vdW-DF2 that found a state over 0.1 eV lower (3% of a mean formation energy) in 6 of them, by at most 0.8 eV. The larger ones among them had had about 50 to 65 starts on PET-MAD, where later ones have 112."], "formation_energy_eV": {"reaction": "3 CH4(g) + H2O(g) → CH3C(C)O* + 5.5 H2(g)", "rev-vdW-DF2": 1.66, "r²SCAN+rVV10": 1.84, "optB88-vdW": 1.7, "RPBE": 3.15, "range": "1.49 eV, 71% of their mean size (0.18 eV without RPBE)", "signs": "agree"}, "in_rev-vdW-DF2": {"bonded": "C to 3 Ru; C to 1 Ru; O to 2 Ru", "bonds_to_the_slab_Å": {"C1–Ru(s)": [2.0, 2.04, 2.08], "C2–Ru(s)": [2.5], "O7–Ru(s)": [2.12, 2.19]}, "own_bonds_Å": {"C1–C2": 1.43, "C2–C3": 1.5, "C3–H4": 1.1, "C3–H5": 1.1, "C3–H6": 1.1, "C2–O7": 1.35}, "bader_charge_e": -0.9, "bader_charges_e": {"C1": -0.5, "C2": 0.53, "C3": 0.03, "H4": 0.03, "H5": 0.03, "H6": 0.03, "O7": -1.04}, "work_function_eV": {"clean": 4.87, "with_it": 4.7}, "d_band_centre_of_the_bonded_atoms_when_clean_eV": -1.45, "largest_move_of_a_slab_atom_Å": 0.13, "wavenumbers_cm-1": "93 145 159 235 274 302 361 496 525 630 877 980 986 1179 1294 1345 1400 1412 2924 2991 3025", "poses_and_their_eV_above_it_on_the_structures_mesh": [["C to 3 Ru; C to 1 Ru; O to 2 Ru", 0.0], ["C to 4 Ru; O to 1 Ru", 0.31], ["C to 3 Ru; O to 1 Ru", 0.43], ["C to 3 Ru; C to 1 Ru; O to 2 Ru", 0.47]], "structure_Å": "C1 0.00 0.00 -0.01; C2 0.81 -0.42 1.09; C3 0.34 -1.34 2.18; H4 -0.13 -0.73 2.97; H5 1.18 -1.89 2.62; H6 -0.41 -2.05 1.80; O7 1.94 0.25 1.36; Ru(s) 0.30 1.42 -1.44; Ru(s) 0.59 -1.36 -1.47; Ru(s) -1.88 -0.22 -0.65; Ru(s) 2.91 -1.08 -0.09; Ru(s) 2.61 1.63 -0.11"}, "run_times": ["a search for a fragment's poses with the learned potential PET-MAD (87 atoms): 471 s on 16 vCPUs (AMD EPYC).", "relaxations with a learned potential, and not DFT (87 atoms): 25 s on one shared H100.", "rev-vdW-DF2 relaxation of a slab, 5 runs (80 to 87 atoms): 45 to 546 s each on 16 vCPUs (AMD EPYC, Intel Xeon).", "rev-vdW-DF2 single point on a slab, with a search for lower electronic states, 3 runs (80 to 87 atoms): 29 to 1,215 s each on 16 vCPUs (AMD EPYC, Intel Xeon).", "r²SCAN+rVV10 single point on a slab, with a search for lower electronic states, 2 runs (80 to 87 atoms): 156 to 174 s each on 16 vCPUs (AMD EPYC).", "optB88-vdW single point on a slab, with a search for lower electronic states, 2 runs (80 to 87 atoms): 54 to 70 s each on 16 vCPUs (AMD EPYC).", "RPBE single point on a slab, with a search for lower electronic states, 2 runs (80 to 87 atoms): 37 to 44 s each on 16 vCPUs (AMD EPYC).", "rev-vdW-DF2 force constants of an adsorbate by finite differences in the DFT code, 2 runs (87 atoms): 494 to 593 s each on 16 vCPUs (AMD EPYC)."]}